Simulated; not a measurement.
{"formula": "Rb3MnCl5", "space_group": "I4/mcm", "property": "band gap", "method": {"name": "HSE06, without phonons or spin–orbit coupling", "program": "dft"}, "notes": ["Excitations within a partly filled d shell can absorb light far below this gap.", "The remaining notes are on the crystal's structure and ground state.", "r²SCAN+U+rVV10 can choose the wrong magnetic order, or give one to a crystal that really has none."], "structure": {"cell": {"a": 8.614, "c": 14.517}, "sites": [["Rb", "4a", 0, 0, 0.25], ["Rb", "8h", 0.1569, 0.6569, 0], ["Mn", "4b", 0, 0.5, 0.25], ["Cl", "4c", 0, 0, 0], ["Cl", "16l", 0.1521, 0.6521, 0.3493]], "relaxed_in": "r²SCAN+U+rVV10 (U = 1.7 eV on Mn)", "starting_structure": "a calculated one from the Alexandria database"}, "values": {"band_gap_eV": 5.69, "gap_type": "direct", "valence_top_at": "Γ", "conduction_bottom_at": "Γ", "least_direct_gap_eV": 5.69, "sizes_of_the_largest_moments_within_atomic_spheres_μB": {"Mn": 4.31}}, "ground_state": {"method": "r²SCAN+U+rVV10", "program": "dft", "energy_above_hull_meV_per_atom": 19, "band_gap_eV": 4.93, "magnetic_order": "antiferromagnetic"}, "notes_on_the_results": {"on_the_method": {"known_error": "We have no test on such salts of divalent manganese, and in our tests on ten ionic halides without moments, to which it gave 4 to 6 eV, HSE06 was 1.1 to 2.6 eV narrower than the measured band gap."}}, "run_times": {"this_property": ["HSE06 single point with band energies (18 atoms, 16 k-points, bands at 3 k-points, spin-polarised): 49 s on 16 vCPUs (AMD EPYC)."]}}